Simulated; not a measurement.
{"formula": "MgBe2S3", "space_group": "Cc", "property": "spin–orbit splittings at the band edges", "method": {"name": "r²SCAN with spin–orbit coupling", "program": "dft", "known_error": "In our tests on 11 semiconductors with no atom heavier than tellurium, r²SCAN's split-off energies were typically 5% under the measured ones (in Carrier and Wei, arXiv:cond-mat/0403409), while its gaps are usually too narrow, and its spin splittings have had only one test against measurement (Sakano et al., arXiv:1205.3005)."}, "notes": ["The bands, and so the gap, were made self-consistent with spin–orbit coupling, with no atom moved.", "Coordinates of k are in the reciprocal axes of the conventional cell.", "The remaining notes are on the crystal's structure and ground state.", "The gap in r²SCAN is typically 20 to 30% too narrow, by our tests."], "values": {"r²SCAN_gap_without_the_coupling_eV": 3.61, "r²SCAN_gap_with_the_coupling_eV": 3.59, "valence_top_at": "Γ", "conduction_bottom_at": "zone-boundary point k = (0, 1, 0)", "valence_split_off_energy_eV": 0.088, "valence_spin_splitting_meV": 0, "valence_spin_splitting_coefficient_α_eV_Å": 0.06, "conduction_spin_splitting_meV": 0, "conduction_spin_splitting_coefficient_α_eV_Å": "under 0.05"}, "structure": {"cell": {"a": 6.264, "b": 10.977, "c": 6.203, "beta": 108.31}, "sites": [["Mg", "4a", 0, 0.0883, 0], ["Be", "4a", 0.0028, 0.4168, 0.994], ["Be", "4a", 0.4956, 0.243, 0.9931], ["S", "4a", 0.3538, 0.3978, 0.0944], ["S", "4a", 0.3583, 0.2302, 0.627], ["S", "4a", 0.4072, 0.0803, 0.1303]], "relaxed_in": "r²SCAN", "starting_structure": "a calculated one from the Alexandria database"}, "ground_state": {"method": "r²SCAN", "program": "dft", "energy_above_hull_meV_per_atom": 66, "magnetic_order": "none"}, "notes_on_the_results": {"notes": ["Without the coupling, the valence edge at Γ has three levels within 94 meV. With it, the second pair of levels there lies 62 meV lower than the first, and the third 140 meV lower. That fits one threefold level which the crystal field has split, with a split-off energy of 88 meV, though the levels' orbitals weren't examined.", "Without the coupling, the conduction edge isn't a threefold level that lies clear of the other bands, so it gets no split-off energy.", "Spins at the valence edge: the band's two branches lie within 1 meV of each other. Near Γ they part by 2αk, with a linear coefficient α of 0.06 eV Å roughly along [1 0 1], under 0.05 along [0 1 0], and next to nothing at right angles to both. The spins mix Rashba's pattern with Dresselhaus's. Their component along any one axis makes up at most 86% of their squared length, with each direction of k weighted by its splitting squared. Rashba's pattern makes up 72% of the spins' squared length, with the same weights.", "Spins at the conduction edge: the band's two branches lie within 1 meV of each other. Near the zone-boundary point k = (0, 1, 0) they have no splitting that is linear in k, or one with a coefficient under 0.05 eV Å."]}, "run_times": {"this_property": ["r²SCAN+SOC single point with band energies (12 atoms, 60 k-points, with a search for the band edges over many further k-points): 22 s on 16 vCPUs (AMD EPYC)."]}}